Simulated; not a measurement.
{"formula": "Ba3BiSc2O9", "space_group": "P-3m1", "property": "electric field gradients and quadrupole couplings", "method": {"name": "r²SCAN", "program": "dft", "known_error": "In our tests on 74 crystals, none a known magnet or with a U, 83 quadrupole couplings lay typically 10% from the measured ones, but small ones can be far off, and in four salts with nearly degenerate d orbitals Fe's Mössbauer splittings were mostly 1.6 to 3 times too large."}, "notes": ["The gradients are for atoms at rest. Vzz is the tensor's principal value of largest size. A coupling is the size of eQVzz/h, for the isotope's tabulated quadrupole moment Q (Stone, IAEA, INDC(NDS)-0833, 2021, and for Bi arXiv:2503.19488). A site's number counts its element's sites in the structure's order. The gradients are calculated with harder PAW data than usual, which can change the gradients at elements other than Bi by about a tenth.", "Spin–orbit coupling is left out, which can move the gradients at and beside Bi. In our tests it moved some heavy elements' by next to nothing, and Bi's in Bi₂Se₃ by over half.", "The gradients are those of the magnetic state, whose order, uneven filling of the orbitals or slight distortion can give a site a gradient or an asymmetry that the structure's symmetry forbids. Where it makes a site's atoms differ, the largest is given. An NQR line leaves out the hyperfine field of that order, which would split it.", "The remaining notes are on the crystal's structure and ground state.", "r²SCAN can give a metal moments that are too large, or that the real one lacks, and can choose the wrong order."], "caution": "Some of these results are doubtful; see the notes after them.", "structure": {"cell": {"a": 5.917, "c": 7.278}, "sites": [["Ba", "1a", 0, 0, 0], ["Ba", "2d", "1/3", "2/3", 0.3289], ["Bi", "1b", 0, 0, 0.5], ["Sc", "2d", "1/3", "2/3", 0.8353], ["O", "3e", 0.5, 0, 0], ["O", "6i", 0.1661, 0.8339, 0.6662]], "relaxed_in": "r²SCAN", "starting_structure": "a calculated one from the Alexandria database"}, "values": {"sites": {"Ba1": {"Vzz_1e21_V_per_m2": 0.98, "asymmetry": 0.0, "isotope": "137Ba", "quadrupole_coupling_size_MHz": 5.59, "highest_NQR_line_MHz": 2.8}, "Ba2": {"Vzz_1e21_V_per_m2": -0.45, "asymmetry": 0.0, "isotope": "137Ba", "quadrupole_coupling_size_MHz": 2.58, "highest_NQR_line_MHz": 1.29}, "Bi": {"Vzz_1e21_V_per_m2": -0.69, "asymmetry": 0.0, "Vzz_axis": "along c", "isotope": "209Bi", "quadrupole_coupling_size_MHz": 7.05, "highest_NQR_line_MHz": 1.18}, "Sc": {"Vzz_1e21_V_per_m2": -0.08, "asymmetry": 0.0, "isotope": "45Sc", "quadrupole_coupling_size_MHz": 0.414, "highest_NQR_line_MHz": 0.089}, "O1": {"Vzz_1e21_V_per_m2": -4.0, "asymmetry": 0.09, "isotope": "17O", "quadrupole_coupling_size_MHz": 2.48, "highest_NQR_line_MHz": 0.742}, "O2": {"Vzz_1e21_V_per_m2": 8.09, "asymmetry": 0.01, "isotope": "17O", "quadrupole_coupling_size_MHz": 5.01, "highest_NQR_line_MHz": 1.5}}}, "ground_state": {"method": "r²SCAN", "program": "dft", "energy_above_hull_meV_per_atom": 35, "magnetic_order": "ferromagnetic", "kind_of_order_is_decided_in_this_method": false}, "notes_on_the_results": {"notes": ["By Löwdin's projections, Bi's p orbital along the axis of Vzz holds 0.57 electrons, and the two across it 0.57 each on average. These counts move charge from anions to cations, so they compare only between sites with like neighbours, and to about 0.03 electron. In our tests an imbalance of under 0.2 electron followed the gradient poorly.", "At Ba1, Ba2, Sc, O1 and O2, a coarser mesh of k-points may change the gradient by up to a quarter, or by 0.04 × 10²¹ V/m² where it is small.", "The remaining notes are on the crystal's structure and ground state.", "The magnetic order is undecided, since the lowest states are too close to rank with confidence.", "The ground state's Fermi level lies about 0.3 eV below a gap of about 2.7 eV, with 1 hole between them for every 15 atoms. The crystal's carriers and moments are those of holes in its anions' p bands. A functional without exact exchange spreads such holes too far, and so can a hybrid on the same symmetric structure. A real crystal would probably trap them, on single anions or in bonds between two, and not be a magnetic metal."]}, "run_times": {"this_property": ["r²SCAN single point with electric field gradients, 2 runs (15 atoms, spin-polarised, 800 eV cutoff): 41 s (525 k-points) and 87 s (972 k-points) on 16 vCPUs.", "r²SCAN single point (15 atoms, 486 k-points, spin-polarised): 36 s on 16 vCPUs (AMD EPYC).", "Together these used 44 vCPU-minutes."]}}